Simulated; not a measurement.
{"series": "Guests put into the same voids of amorphous WN, in which only the guest changes", "guest": "Sn", "host": "amorphous WN", "what": "One extra Sn atom, put in turn into each cell's roomiest void and the roomiest that lies 4.5 Å or more from that, and the lowest way that was found out of the place in which it comes to rest. That can be the site of a host atom, which it has pushed away. These are single hops, often uphill or with neighbours moving too, and not a path across the film.", "method": "Plane-wave PAW DFT in our DFT code, in neutral cells at the host's own lattice, with a Gaussian smearing of 0.1 eV and no vibrational terms. r²SCAN relaxed the atoms to about 0.025 eV/Å, and ran climbing-image elastic bands to 0.06, at the one k-point (¼, ¼, ¼) and without the program's default test that a top has only one unstable direction. Its energies are single points with a search for lower electronic states, on a shifted 2×2×2 mesh, with a smooth cutoff centred on 510 eV, and are extrapolated to no smearing. PBEsol and RPBE have the same structures, scaled to the host's volume in that functional, with no relaxation or search of their own, so a very low barrier can come out negative. They start from r²SCAN's state, or for a foreign guest from V to Ni afresh, with a moment on it.", "search": "The learned potential PET-MAD-S 1.6 let the guest fall, up to six times, to any lower state that it found within 2 Å or behind a barrier under 0.3 eV. It then pulled it in up to 16 directions until it rested in a well 2 Å or more away, and relaxed up to six of those paths. r²SCAN ran up to four of the lowest. From r²SCAN's start, another learned potential then made bands to up to 32 points around the guest, and r²SCAN ran up to three of the lowest. Where r²SCAN met a lower start, both searches proposed again from there, for up to six rounds in all. r²SCAN's lowest band from the last start that moves the guest 1.8 Å or more is given, with any that ends in a well preferred. In 1 of the voids a like guest's result pointed to a much lower path or site, so its path, or its whole structure with this guest in its place, was tried too, with more rounds from any lower start. ", "definitions": "The solution energy is the cell's with the guest, less the host's and that of an atom of the guest's element. Where the host relaxed to a lower state once the guest was taken out, that state is the reference (host_settled_by_eV). The barrier is the path's top over its start, and the top over the element is the sum of those two. Any settling of the glass along the path counts in its top and end. Where the guest's resting place includes the chief moves of a still lower state, which the same cell reached once a guest was taken out in another run, that one is the reference (host_settled_in_another_run_by_eV). An element's reference is its crystal, relaxed in each functional: white (β) Sn. A rate is (kT/h) exp(−barrier/kT), with that prefactor assumed, for a guest that is already at the start. It ignores the hop back, and so is no rate of diffusion. Neighbours lie within 0.45 Å of the sum of the two covalent radii. Charges and volumes are Bader's, and are null where the program warned of unstable basins at or beside the guest, and for Be, whose charges proved erratic. Moments are Hirshfeld's, and in a host that is otherwise no magnet a small one on the cell alone may be an artefact. atoms_near lists those within 3.6 Å of the guest, by their x, y and z from it in Å. band is at the one k-point, and gives each image's distance of the guest from its start in Å, and its energy in eV. Of the other bands, an unfinished one was usually stopped as too high, so its top is no saddle, and one to no well ends under 0.05 eV below its top. band's_warnings are the program's own codes. estimated_change_at_a_relaxed_volume_eV comes from the pressures and the bulk modulus, and isn't included in any value.", "lab_check": "This missed its check. It rests on three loose measurements of Cu's activation energy, with a mark of 25% on average. The last probably includes the energy of solution, and our mean top over the element is 58% under it. We found no value that we could use for amorphous Ta–N, Ta–Si–N, Ti–Si–N, W–N or a carbide. In 32 scored cases in metallic glasses the same barrier was on average 53% off, and too low in all. So these single hops' barriers and rates shouldn't be taken for those of long-range diffusion. No solution energy was checked.", "known_errors": "Sites differ, so in nitrides and carbides a case's mean solution energy has a standard error of about 0.24 eV (34% of its typical size), and its mean barrier one of 0.23 eV (18%). In other hosts those are 0.16 eV (26%) and 0.18 eV (16%). A missed path leaves a barrier too high, and a missed site leaves a solution energy too high and usually its barrier too low. A settling of the glass that no run exposed counts as binding, and leaves a solution energy too low. The later rounds of the search lowered the first round's top by over 0.1 eV in 161 of 791 voids. In 5% of hops the motion across the top is chiefly the host's, so the barrier of the guest's own step may differ. In 15 cases, a search twice as hard from another seed moved 90 solution energies by a mean of 0.24 eV (31% of their mean size): 22 down and 14 up by over 0.1 eV, and at worst by 2.0. It moved 88 barriers by a mean of 0.29 eV (22% of their mean size): 22 down and 24 up by over 0.1 eV, and at worst by 2.5. It moved those 15 cases' mean barriers by a mean of 0.16 eV (12% of their mean size). Going from the one k-point to the mesh moved 1309 barriers of voids and vacancies by a mean of 0.05 eV (5% of their mean size), and a 3×3×3 mesh then moved 16 voids' barriers by a mean of 0.02 eV (1% of their mean size). VASP's r²SCAN, on the same structures, differed from 23 barriers by a mean of 0.005 eV (0.5% of their mean size). The test of a top's order left 13 voids' barriers unchanged, 12 of them in metallic glasses. Three more, in trial cells of nitrides, gave no comparison, as the repeat found a lower start. No larger cell was tried.", "the_host": {"cells": "3 periodic cells with no surface, chosen from four or five for a low energy and no strong Bragg peak, though so small a cell can be partly ordered or demixed. Learned potentials quenched them from the melt (NEP89, under 1 GPa, at about 200 and 500 K/ps; PET-MAD-S 1.6 at about 300 K/ps), with springs to keep hot anions from pairing. The learned PET-MAD-S 1.6 annealed each briefly and kept whichever of 360 or more local disturbances, swaps of unlike atoms among them, lowered it, and r²SCAN relaxed it to about zero stress. Such a glass can still settle further, and a deposited film can be more porous, less pure or crystalline.", "atoms_in_a_cell": {"N": 56, "W": 56}, "in_r²SCAN_without_spin": {"density_g_cm3": 14.01, "one_cell's_rough_bulk_modulus_GPa": 280, "states_at_the_Fermi_level_per_eV_and_atom": 0.3, "mean_Bader_charges_e": {"N": -1.47, "W": 1.47}}}, "over_the_voids": {"solution_energy_eV": {"count": 6, "mean": {"r²SCAN": 1.91, "PBEsol": 1.57, "RPBE": 2.06}, "r²SCAN's_range": [1.35, 2.39], "r²SCAN's_standard_error": 0.16, "methods'_agreement_beyond_0.05_eV": {"on_each_member's_sign": {"agree": 6, "disagree": 0}, "on_each_pair's_order": {"agree": 15, "disagree": 0}}}, "barrier_eV": {"count": 6, "mean": {"r²SCAN": 1.66, "PBEsol": 1.57, "RPBE": 1.49}, "r²SCAN's_range": [2.05], "r²SCAN's_standard_error": 0.18, "methods'_agreement_beyond_0.05_eV": {"on_each_member's_sign": {"agree": 6, "disagree": 0}, "on_each_pair's_order": {"agree": 10, "disagree": 2, "too_close_to_tell": 3}}}, "top_over_the_element_eV": {"count": 6, "mean": {"r²SCAN": 3.58, "PBEsol": 3.14, "RPBE": 3.55}, "r²SCAN's_range": [4.23], "r²SCAN's_standard_error": 0.23, "methods'_agreement_beyond_0.05_eV": {"on_each_member's_sign": {"agree": 6, "disagree": 0}, "on_each_pair's_order": {"agree": 13, "disagree": 2}}}}, "voids": [{"cell": 1, "solution_energy_eV": {"r²SCAN": 2.39, "PBEsol": 2.27, "RPBE": 2.72}, "barrier_eV": {"r²SCAN": 1.85, "PBEsol": 1.51, "RPBE": 1.71}, "top_over_the_element_eV": {"r²SCAN": 4.23, "PBEsol": 3.78, "RPBE": 4.43}, "end_over_start_eV": {"r²SCAN": 1.7, "PBEsol": 1.48, "RPBE": 1.59}, "log10_of_the_hop's_rate_per_s": {"100 °C": {"r²SCAN": -12.0, "PBEsol": -7.5, "RPBE": -10.2, "spread": 4.5}, "400 °C": {"r²SCAN": -0.7, "PBEsol": 1.8, "RPBE": 0.3, "spread": 2.5}}, "in_r²SCAN": {"start's_distance_from_the_void_Å": 0.6, "at_the_start": {"neighbours": {"W": {"count": 6, "shortest_Å": 2.76, "mean_Å": 3.0}}, "charge_e": 0.48, "volume_Å³": 20.2, "moment_μB": 0.0, "atoms_near": "N -2.05 -1.28 0.97; W -0.22 1.40 2.37; W -0.03 -0.42 -2.84; N 1.75 -0.89 -2.12; N -1.91 -0.92 -2.07; W 2.50 -0.22 1.62; W 2.02 1.20 -1.89; N 0.93 2.72 -1.00; N 1.27 -1.71 2.20; N -0.11 -3.12 -0.03; W -0.70 3.08 0.30; W 2.09 2.29 0.78; N -2.15 1.88 1.45; N 3.21 0.73 -0.12; N -1.24 -0.20 3.32"}, "host_atoms_displaced_over_1_Å_at_the_start": {"N": 2, "W": 1}, "rise_in_the_cell's_pressure_on_insertion_GPa": 2.58, "estimated_change_at_a_relaxed_volume_eV": {"solution_energy": -0.09, "barrier": -0.08}, "at_the_top": {"neighbours": {"N": {"count": 1, "shortest_Å": 2.14, "mean_Å": 2.14}, "W": {"count": 6, "shortest_Å": 2.72, "mean_Å": 3.08}}, "charge_e": 0.44, "volume_Å³": 23.1, "moment_μB": 0.0}, "moving_most_across_the_top": "the guest", "at_the_end": {"neighbours": {"N": {"count": 1, "shortest_Å": 2.11, "mean_Å": 2.11}, "W": {"count": 6, "shortest_Å": 2.68, "mean_Å": 2.99}}, "charge_e": 0.45, "volume_Å³": 21.7, "moment_μB": 0.0}, "jump_Å": 2.43, "neighbours_left_behind": 5, "other_atoms_that_moved_over_1_Å": ["N 1.4", "N 1.1"], "band": [[0.0, 0.0], [0.1, 0.28], [0.1, 0.48], [0.1, 0.44], [0.8, 0.74], [1.2, 0.83], [1.4, 1.03], [1.3, 1.49], [1.8, 1.9], [2.4, 1.74]], "other_bands'_tops_eV": ["1.79 (to no well)"], "moved_with_spin": false, "rise_in_the_cell's_pressure_from_start_to_top_GPa": 0.91}}, {"cell": 1, "took_the_site_of_a_host_atom": "W", "solution_energy_eV": {"r²SCAN": 1.63, "PBEsol": 1.29, "RPBE": 1.98}, "barrier_eV": {"r²SCAN": 2.05, "PBEsol": 2.07, "RPBE": 1.79}, "top_over_the_element_eV": {"r²SCAN": 3.68, "PBEsol": 3.36, "RPBE": 3.77}, "end_over_start_eV": {"r²SCAN": 1.18, "PBEsol": 1.26, "RPBE": 0.88}, "log10_of_the_hop's_rate_per_s": {"100 °C": {"r²SCAN": -14.7, "PBEsol": -15.1, "RPBE": -11.3, "spread": 3.8}, "400 °C": {"r²SCAN": -2.2, "PBEsol": -2.4, "RPBE": -0.2, "spread": 2.2}}, "host_settled_in_another_run_by_eV": {"r²SCAN": 0.16}, "in_r²SCAN": {"start's_distance_from_the_void_Å": 3.0, "at_the_start": {"neighbours": {"N": {"count": 3, "shortest_Å": 2.11, "mean_Å": 2.2}, "W": {"count": 7, "shortest_Å": 2.77, "mean_Å": 3.13}}, "charge_e": 1.29, "volume_Å³": 15.6, "moment_μB": 0.0, "atoms_near": "N -1.73 0.97 -0.72; N 0.44 -0.66 -1.99; N 0.87 1.98 -0.91; N -0.77 2.04 1.61; W -0.46 -2.04 1.83; N 0.25 -0.40 2.82; W 1.16 1.37 2.26; W 0.51 1.24 -2.68; N 0.37 -3.02 0.34; W 1.53 -2.37 -1.46; N -2.27 -2.09 0.87; W 3.12 -0.57 0.56; W 0.32 3.37 0.49; W -2.54 2.27 0.51; W 2.79 2.08 0.02"}, "host_atoms_displaced_over_1_Å_at_the_start": {"N": 2, "W": 1}, "rise_in_the_cell's_pressure_on_insertion_GPa": 0.53, "estimated_change_at_a_relaxed_volume_eV": {"solution_energy": -0.01, "barrier": -0.22}, "at_the_top": {"neighbours": {"N": {"count": 3, "shortest_Å": 2.01, "mean_Å": 2.19}, "W": {"count": 5, "shortest_Å": 2.67, "mean_Å": 2.98}}, "charge_e": 1.23, "volume_Å³": 17.8, "moment_μB": 0.0}, "moving_most_across_the_top": "the guest", "at_the_end": {"neighbours": {"N": {"count": 2, "shortest_Å": 2.33, "mean_Å": 2.36}, "W": {"count": 7, "shortest_Å": 2.59, "mean_Å": 3.03}}, "charge_e": 0.83, "volume_Å³": 16.5, "moment_μB": 0.0}, "jump_Å": 4.06, "neighbours_left_behind": 8, "other_atoms_that_moved_over_1_Å": ["W 1.1", "N 1.0"], "band": [[0.0, 0.0], [0.2, 0.09], [0.8, 0.1], [0.7, 0.65], [0.8, 0.64], [2.2, 2.01], [3.2, 1.96], [3.9, 1.65], [4.1, 1.62], [4.1, 1.29], [4.1, 1.31]], "band's_warnings": ["neb_end_point"], "other_bands'_tops_eV": ["3.00 (unfinished)", "2.85 (unfinished)", "3.10 (unfinished)"], "moved_with_spin": false, "rise_in_the_cell's_pressure_from_start_to_top_GPa": 3.0}}, {"cell": 2, "doubts": ["Some of these results are doubtful; see the notes after them."], "solution_energy_eV": {"r²SCAN": 2.24, "PBEsol": 1.72, "RPBE": 2.23}, "barrier_eV": {"r²SCAN": 1.71, "PBEsol": 1.68, "RPBE": 1.48}, "top_over_the_element_eV": {"r²SCAN": 3.94, "PBEsol": 3.4, "RPBE": 3.7}, "end_over_start_eV": {"r²SCAN": 1.14, "PBEsol": 0.93, "RPBE": 1.05}, "log10_of_the_hop's_rate_per_s": {"100 °C": {"r²SCAN": -10.1, "PBEsol": -9.8, "RPBE": -7.0, "spread": 3.1}, "400 °C": {"r²SCAN": 0.4, "PBEsol": 0.6, "RPBE": 2.1, "spread": 1.7}}, "host_settled_in_another_run_by_eV": {"r²SCAN": 1.19}, "in_r²SCAN": {"start's_distance_from_the_void_Å": 2.0, "at_the_start": {"neighbours": {"N": {"count": 2, "shortest_Å": 2.1, "mean_Å": 2.31}, "W": {"count": 4, "shortest_Å": 2.66, "mean_Å": 3.01}}, "charge_e": 1.14, "volume_Å³": 17.9, "moment_μB": 0.0}, "host_atoms_displaced_over_1_Å_at_the_start": {"N": 1, "W": 3}, "rise_in_the_cell's_pressure_on_insertion_GPa": 3.3, "estimated_change_at_a_relaxed_volume_eV": {"solution_energy": -0.14, "barrier": -0.08}, "at_the_top": {"neighbours": {"N": {"count": 1, "shortest_Å": 2.33, "mean_Å": 2.33}, "W": {"count": 7, "shortest_Å": 2.75, "mean_Å": 3.05}}, "charge_e": 0.41, "volume_Å³": 21.7, "moment_μB": 0.0}, "moving_most_across_the_top": "N, 2.9 Å from the guest", "at_the_end": {"neighbours": {"N": {"count": 1, "shortest_Å": 2.38, "mean_Å": 2.38}, "W": {"count": 7, "shortest_Å": 2.73, "mean_Å": 3.01}}, "charge_e": 0.34, "volume_Å³": 21.9, "moment_μB": 0.0}, "jump_Å": 1.82, "neighbours_left_behind": 4, "other_atoms_that_moved_over_1_Å": ["N 2.2"], "band": [[0.0, 0.0], [0.2, 0.21], [0.3, 0.4], [0.8, 0.81], [1.1, 0.94], [1.5, 1.16], [1.6, 1.51], [1.7, 1.74], [1.8, 1.46], [1.8, 1.13]], "other_bands'_tops_eV": ["2.13", "2.78 (unfinished)", "3.14 (unfinished)"], "moved_with_spin": false, "rise_in_the_cell's_pressure_from_start_to_top_GPa": 0.78}, "notes_on_the_results": {"doubts": ["The motion across the top is chiefly that of other atoms, so the barrier of the hopping atom's own step may differ."]}}, {"cell": 2, "doubts": ["Some of these results are doubtful; see the notes after them."], "barrier_eV": {"RPBE": 0.71}, "end_over_start_eV": {"RPBE": 0.44}, "log10_of_the_hop's_rate_per_s": {"100 °C": {"r²SCAN": 1.7, "PBEsol": 2.7, "RPBE": 3.3, "spread": 1.6}, "400 °C": {"r²SCAN": 6.9, "PBEsol": 7.5, "RPBE": 7.8, "spread": 0.9}}, "host_settled_by_eV": {"r²SCAN": 0.33}, "in_r²SCAN": {"start's_distance_from_the_void_Å": 0.9, "at_the_start": {"neighbours": {"N": {"count": 3, "shortest_Å": 2.18, "mean_Å": 2.25}, "W": {"count": 8, "shortest_Å": 2.66, "mean_Å": 2.97}}, "charge_e": 0.8, "volume_Å³": 15.6, "moment_μB": 0.0}, "host_atoms_displaced_over_1_Å_at_the_start": {}, "rise_in_the_cell's_pressure_on_insertion_GPa": 2.38, "estimated_change_at_a_relaxed_volume_eV": {"solution_energy": -0.04, "barrier": -0.03}, "at_the_top": {"neighbours": {"N": {"count": 2, "shortest_Å": 2.37, "mean_Å": 2.38}, "W": {"count": 7, "shortest_Å": 2.73, "mean_Å": 2.91}}, "charge_e": 0.45, "volume_Å³": 17.5, "moment_μB": 0.0}, "moving_most_across_the_top": "the guest", "at_the_end": {"neighbours": {"N": {"count": 1, "shortest_Å": 2.54, "mean_Å": 2.54}, "W": {"count": 6, "shortest_Å": 2.63, "mean_Å": 2.83}}, "charge_e": 0.33, "volume_Å³": 18.8, "moment_μB": 0.0}, "jump_Å": 2.59, "neighbours_left_behind": 8, "other_atoms_that_moved_over_1_Å": ["W 1.5", "W 1.4"], "band": [[0.0, 0.0], [0.5, 0.59], [0.8], [1.3, 0.73], [1.5, 0.49], [1.6, 0.73], [2.6, 0.76]], "band's_warnings": ["neb_end_point"], "other_bands'_tops_eV": ["1.60 (unfinished)", "1.71 (unfinished)", "1.95 (unfinished)", "3.02 (unfinished)", "5.83 (unfinished)"], "moved_with_spin": false, "rise_in_the_cell's_pressure_from_start_to_top_GPa": 0.46}, "notes_on_the_results": {"doubts": ["The host settled by 0.3 eV around this guest, so its cell is no longer quite the one that other guests met."]}}, {"cell": 3, "solution_energy_eV": {"r²SCAN": 2.08, "PBEsol": 1.58, "RPBE": 2.15}, "barrier_eV": {"r²SCAN": 1.67, "PBEsol": 1.56, "RPBE": 1.43}, "top_over_the_element_eV": {"r²SCAN": 3.75, "PBEsol": 3.14, "RPBE": 3.58}, "end_over_start_eV": {"PBEsol": 0.99, "RPBE": 0.79}, "log10_of_the_hop's_rate_per_s": {"100 °C": {"r²SCAN": -9.7, "PBEsol": -8.2, "RPBE": -6.5, "spread": 3.2}, "400 °C": {"r²SCAN": 0.6, "PBEsol": 1.5, "RPBE": 2.4, "spread": 1.8}}, "in_r²SCAN": {"start's_distance_from_the_void_Å": 1.2, "at_the_start": {"neighbours": {"N": {"count": 3, "shortest_Å": 2.32, "mean_Å": 2.33}, "W": {"count": 8, "shortest_Å": 2.74, "mean_Å": 3.02}}, "charge_e": 0.9, "volume_Å³": 15.8, "moment_μB": 0.0, "atoms_near": "N -1.11 0.32 2.01; N 2.04 -1.03 -0.45; N -1.19 1.24 -1.58; N -0.68 -2.21 1.43; W 0.40 1.49 2.26; W -1.32 -2.36 -0.46; N -2.74 -0.81 -0.36; W -0.96 2.73 -0.17; W 2.63 0.02 1.24; W 1.00 -2.03 -2.01; N -0.93 -1.57 -2.46; N 2.20 2.07 1.05; N 0.98 2.94 -0.84; N 1.40 -0.02 -2.90; W -2.96 0.51 1.22; W -0.07 -1.19 3.03; W -0.72 0.31 -3.31"}, "host_atoms_displaced_over_1_Å_at_the_start": {}, "rise_in_the_cell's_pressure_on_insertion_GPa": 2.68, "estimated_change_at_a_relaxed_volume_eV": {"solution_energy": -0.11, "barrier": -0.07}, "at_the_top": {"neighbours": {"N": {"count": 3, "shortest_Å": 2.15, "mean_Å": 2.23}, "W": {"count": 6, "shortest_Å": 2.71, "mean_Å": 3.06}}, "charge_e": 0.93, "volume_Å³": 18.0, "moment_μB": 0.0, "atoms_near": "N -0.90 -1.82 0.70; N -1.21 1.39 1.22; N 1.91 -0.62 -1.20; W 2.63 0.49 0.43; W -1.57 -1.96 -1.20; W 0.65 2.31 1.55; N -2.87 -0.28 -0.92; W 0.80 -1.44 -2.76; N 1.72 -2.81 0.38; W -3.11 1.16 0.68; N 2.29 2.50 0.29; W -1.04 3.20 -0.61; N -1.15 -0.97 -3.08; N -1.64 -0.76 2.93; N 1.08 -0.97 3.14"}, "moving_most_across_the_top": "N, 2.2 Å from the guest", "at_the_end": {"neighbours": {"N": {"count": 3, "shortest_Å": 2.0, "mean_Å": 2.2}, "W": {"count": 6, "shortest_Å": 2.62, "mean_Å": 2.95}}, "charge_e": 1.26, "volume_Å³": 13.9, "moment_μB": 0.0}, "jump_Å": 2.0, "neighbours_left_behind": 6, "other_atoms_that_moved_over_1_Å": ["W 1.9", "W 1.7", "N 1.3"], "band": [[0.0, 0.0], [0.1, 0.29], [0.2, 0.52], [0.4, 1.13], [0.7, 1.06], [0.7, 0.47], [0.6, 0.37], [0.5, 0.46], [0.9, 1.79], [1.3, 1.24], [2.0, 0.93]], "other_bands'_tops_eV": ["4.00 (unfinished)"], "moved_with_spin": false, "rise_in_the_cell's_pressure_from_start_to_top_GPa": 0.79}}, {"cell": 3, "took_the_site_of_a_host_atom": "N", "solution_energy_eV": {"r²SCAN": 1.35, "PBEsol": 1.14, "RPBE": 1.19}, "barrier_eV": {"r²SCAN": 1.88, "PBEsol": 1.84, "RPBE": 1.83}, "top_over_the_element_eV": {"r²SCAN": 3.23, "PBEsol": 2.98, "RPBE": 3.02}, "end_over_start_eV": {"r²SCAN": 1.13, "PBEsol": 1.04, "RPBE": 1.16}, "log10_of_the_hop's_rate_per_s": {"100 °C": {"r²SCAN": -12.5, "PBEsol": -11.9, "RPBE": -11.8, "spread": 0.7}, "400 °C": {"r²SCAN": -0.9, "PBEsol": -0.6, "RPBE": -0.6, "spread": 0.3}}, "in_r²SCAN": {"start's_distance_from_the_void_Å": 1.7, "at_the_start": {"neighbours": {"N": {"count": 1, "shortest_Å": 2.35, "mean_Å": 2.35}, "W": {"count": 6, "shortest_Å": 2.74, "mean_Å": 3.0}}, "charge_e": 0.38, "volume_Å³": 21.6, "moment_μB": 0.0}, "host_atoms_displaced_over_1_Å_at_the_start": {"N": 4, "W": 2}, "rise_in_the_cell's_pressure_on_insertion_GPa": 6.55, "estimated_change_at_a_relaxed_volume_eV": {"solution_energy": -0.64, "barrier": -0.09}, "at_the_top": {"neighbours": {"N": {"count": 1, "shortest_Å": 2.21, "mean_Å": 2.21}, "W": {"count": 5, "shortest_Å": 2.86, "mean_Å": 3.01}}, "charge_e": 0.64, "volume_Å³": 21.3, "moment_μB": 0.0}, "moving_most_across_the_top": "N, 2.2 Å from the guest", "at_the_end": {"neighbours": {"N": {"count": 4, "shortest_Å": 2.29, "mean_Å": 2.4}, "W": {"count": 6, "shortest_Å": 2.76, "mean_Å": 3.09}}, "charge_e": 0.89, "volume_Å³": 18.6, "moment_μB": 0.0}, "jump_Å": 2.29, "neighbours_left_behind": 5, "other_atoms_that_moved_over_1_Å": ["N 1.6", "W 1.5", "N 1.4"], "band": [[0.0, 0.0], [0.4, 1.39], [0.5, 1.42], [0.8, 1.22], [0.7, 1.87], [1.5, 1.34], [2.3, 1.05]], "other_bands'_tops_eV": ["2.06", "2.24", "5.33 (unfinished)"], "moved_with_spin": false, "rise_in_the_cell's_pressure_from_start_to_top_GPa": 0.43}}], "run_times": ["a search for paths on the learned potential PET-MAD-S 1.6 (113 atoms): 4,883 s on 16 vCPUs (AMD EPYC).", "r²SCAN relaxations and elastic bands in our DFT code, for a guest in a void, 20 runs (113 atoms): 24 to 234 s each on one H200.", "searches for saddles and their ends with a learned potential, and not DFT, 11 runs (113 atoms): 35 to 136 s each on one shared H100.", "a search for paths on the learned potential PET-MAD-S 1.6, 6 runs (113 atoms): 2,345 to 3,908 s each on 4 vCPUs (AMD EPYC, AMD EPYC 9755).", "searches for lower electronic states, and single points in r²SCAN, PBEsol and RPBE, in our DFT code, 8 runs (112 to 113 atoms): 27 to 87 s each on one H200.", "r²SCAN relaxations and elastic bands in our DFT code, for a guest in a void, 3 runs (113 atoms): 22 to 70 s each on one H100.", "searches for lower electronic states, and single points in r²SCAN, PBEsol and RPBE, in our DFT code, 3 runs (112 to 113 atoms): 30 to 78 s each on one H100.", "r²SCAN relaxation of an element's crystal in our DFT code (2 atoms): 33 s on 8 vCPUs (AMD EPYC).", "PBEsol relaxation of an element's crystal in our DFT code (2 atoms): 26 s on 8 vCPUs (AMD EPYC).", "RPBE relaxation of an element's crystal in our DFT code (2 atoms): 28 s on 8 vCPUs (AMD EPYC)."]}